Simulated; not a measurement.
{"property": "XPS core-level shifts at a defect", "host": "zinc-blende GaAs", "formula": "GaAs", "space_group": "F-43m", "defect": "Cl on a site of As", "symbol": "Cl_As(+2)", "charge": 2, "series": ["Core-level shifts of the host's atoms around a guest on a site of As in zinc-blende GaAs"], "method": "Every value is calculated by DFT, and not measured, in the plane-wave PAW program VASP 6.6.1. The cell has 216 sites, on a lattice from r²SCAN in our DFT code, with one mean-value k-point, a cutoff of 410 eV, a finer grid for the density than usual and the PAW files As_GW, Cl_GW and Ga_GW. The Ga that gets a hole has Ga_d_GW instead, whose d shell is in the valence, both with the hole and without, but not in the relaxation or the table of atoms. The start is the lowest state of this charge in an earlier search of many sites, shapes and spins, in r²SCAN and HSE06. Its relaxation is in the meta-GGA r²SCAN, as a closed shell. That state's bonds, charges and core levels are used to choose at most three atoms, within 5.5 Å of the defect. On that structure, r²SCAN, the screened hybrid HSE06 and the GGA PBEsol give each one's binding energy as the difference of two total energies (ΔSCF), without and with a whole core hole. Its electron leaves the cell, the valence electrons relax, and the atoms and the other core electrons are held. The hole has no spin, and there is no spin–orbit coupling. Such an energy holds a constant of the PAW file, so only its shift is given, from a reference in the same supercell. Our own code aligns each cell with the perfect one by its far atoms' core levels, and takes out the potential of a charged defect's images, as Kumagai and Oba's point charges (Phys. Rev. B 89, 195205) in the crystal's calculated static permittivity. Bader charges are from critic2, with the smooth valence density summed in the whole density's basins, so they can differ from all-electron ones. The warm-ups start from neutral atoms' density, which in a charged cell draws a harmless warning from VASP's mixer (BRMIX).", "definitions": "A positive shift is to a higher binding energy. It's that between two peaks of one sample, with one Fermi level, in the limit of few defects. A defect that moves the Fermi level also moves all the peaks together, which isn't counted. A charged defect's own potential is counted, with no screening by free carriers or by a nearby defect of the other sign. The initial-state part is from the Kohn–Sham core level in the ground state, and the screening part is the rest, which is negative where the electrons screen the hole better than at the reference. The final state is the one that an SCF with a closed shell reached, and there are no satellites, widths or intensities. Few atoms lie beside a dilute defect, so a shift doesn't show that its peak could be seen. A small v is a vacancy.", "lab_check": "This method missed its lab check, whose mark was a mean miss of 25%. On 36 shifts of a host's atom with one or two known bonds changed, r²SCAN's mean miss was 0.63 eV, or 56% of the measured shifts' mean size (59% in HSE06 and 52% in PBEsol). Of the 34 that were measured at 0.3 eV or more, it gave 33 the right sign and 1 almost no shift, but it gave the smaller shift of Si–H in silicon the wrong sign. All are lines of O, C, Si, Ge or As, so no metal's line was checked, and none was measured at a lone defect in a bulk crystal. They are of the same bond at a surface, at an interface or in a film, where its strain, screening and charge differ. Our shift was too large in 13 of the 14 where our defect was charged (mostly O–H), and too small in 15 of the 22 where it was neutral. On 6 shifts between two forms of a guest, mostly in heavily doped or implanted samples, r²SCAN's mean miss was 2.55 eV (89%), with every sign right. Most of that miss is from two shifts in SiO₂ between forms of opposite charge, which it made about 2.5 times too large.", "known_error": "In our tests in r²SCAN, a cell about twice as large moved 35 shifts at 16 charged defects by a mean 0.02 eV (1.5% of their mean size) and at most 0.08, and 12 shifts at 6 neutral ones by a mean 0.04 eV (6%) and at most 0.15, at a deep defect in silicon. A cutoff of 600 eV with harder PAW files for the light elements moved 20 shifts by a mean 0.01 eV (0.7%). Like atoms' core levels in the perfect cells differ by up to 0.04 eV, and mostly by under 0.01, so a shift of under 0.1 eV means little. Searching 47 defects again, with three times the random moves, found a state that was over 0.1 eV lower at 5 of their 154 stable charges (3%), all in oxides.", "notes": ["Cl's own line isn't given, as this defect is the reference for Cl's other forms in this crystal.", "With one k-point, atoms that should be alike beside a deep defect in silicon can differ in their places and shifts, and the most shifted of them is the one given. This host's narrow gap probably gives it the same error.", "This PAW file for As freezes the shallow 3d shell that holds the hole, which can put its shifts off, above all beside O or F. "], "lines": [{"line": "Ga 2p", "atom": "Ga5", "which": "the Ga whose bonds the defect changes most, or one of several such, which is on or near a site of its own, 2.8 Å from the nearest part of the defect", "neighbours_in_r²SCAN": "3 As at 2.41 Å and 1 Cl at 2.77 Å", "Bader_charge_in_r²SCAN_e": 0.71, "against": "the line of Ga in the perfect crystal", "shift_eV": {"r²SCAN": 1.01, "HSE06": 1.06, "PBEsol": 0.9}, "agreement_between_methods": "The three methods agree on the sign. They span 0.16 eV, or 16% of their mean size.", "parts_in_r²SCAN_eV": {"initial_state": 0.96, "screening": 0.05}, "alignment_and_images_included_in_r²SCAN_eV": 0.33, "reference_sites_in_r²SCAN": [{"neighbours": "4 As at 2.45 Å", "Bader_charge_e": 0.67}]}, {"line": "As 3d", "atom": "As17", "which": "of the As at and around the defect, the one with the largest initial-state shift, which is on or near a site of its own, 4.1 Å from the nearest part of the defect", "neighbours_in_r²SCAN": "4 Ga at 2.41 to 2.48 Å", "Bader_charge_in_r²SCAN_e": -0.65, "against": "the line of As in the perfect crystal", "shift_eV": {"r²SCAN": 0.54, "HSE06": 0.55, "PBEsol": 0.5}, "agreement_between_methods": "The three methods agree on the sign. They span 0.05 eV, or 9% of their mean size.", "parts_in_r²SCAN_eV": {"initial_state": 0.54, "screening": 0.0}, "alignment_and_images_included_in_r²SCAN_eV": 0.32, "reference_sites_in_r²SCAN": [{"neighbours": "4 Ga at 2.45 Å", "Bader_charge_e": -0.67}]}], "structure_in_r²SCAN": {"shape": "One Cl lies on a 4-fold site of As, with 4 Ga at 2.66 to 2.77 Å.", "largest_force_eV_per_Å": 0.02, "triplet_above_the_closed_shell_at_this_structure_and_k_point_eV": 1.46, "primitive_cell_Å": ["2.8340 -2.8341 0.0000", "-2.8340 0.0000 -2.8340", "2.8340 2.8341 0.0000"], "supercell_matrix": [[3, 6, 3], [3, 0, 3], [3, 0, -3]], "nearest_image_Å": 17}, "run_times": ["r²SCAN relaxation in VASP, with core levels and a triplet's single point (216 atoms): 1,319 s on 16 vCPUs (AMD EPYC).", "r²SCAN relaxation of the perfect cell in VASP, with core levels (216 atoms): 655 s on 16 vCPUs (AMD EPYC).", "r²SCAN single point in VASP, and its Bader charges in critic2, 2 runs (216 atoms): 901 to 976 s each on 16 vCPUs (AMD EPYC).", "r²SCAN single points without a core hole and with each, in VASP, from a semilocal warm-up, 4 runs (216 atoms): 730 to 1,561 s each on 16 vCPUs (AMD EPYC, Intel Xeon).", "HSE06 single point without a core hole, in VASP, from a semilocal warm-up, 4 runs (216 atoms): 1,531 to 3,320 s each on 16 vCPUs (AMD EPYC).", "HSE06 single point with a core hole, in VASP, from a semilocal warm-up, 4 runs (216 atoms): 1,613 to 2,480 s each on 16 vCPUs (AMD EPYC, Intel Xeon).", "PBEsol single points without a core hole and with each, in VASP, from a semilocal warm-up, 4 runs (216 atoms): 357 to 630 s each on 16 vCPUs (AMD EPYC, Intel Xeon).", "PBEsol single point without a core hole, in VASP, from a semilocal warm-up (216 atoms): 140 s on 16 vCPUs (Intel Xeon)."]}